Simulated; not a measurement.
{"formula": "MnPtCuGa", "space_group": "F-43m", "property": "magnetic ground state among collinear orders", "method": {"name": "r²SCAN", "program": "dft", "known_error": "On metals of V to Ni other than oxides and halides in our tests, it told rightly whether a magnet has a net moment or is an antiferromagnet in 82 of 96, made strong magnets' net moments 14% too large on average, and gave moments to 13 of 22 that have no magnetic order. Its competing phases and elements may have used any of our builds. Put on one zero, their energies agreed within 0.13 meV per atom in nine of ten, but about one magnetic run in fifty ended in another state."}, "notes": ["The moments are spins alone, and a site's is that within a sphere whose radius is about 0.4 of its atom's shortest bond.", "The values with spin–orbit coupling rest on a further run, with no atom moved and the spins started along c. All the others leave it out.", "Moments that are too large can reverse the polarisation's sign, as they do in iron.", "In our tests r²SCAN made most magnetic metals' net moments too large, a few by over half. A weak moment can be several times too large, and even a large one may not be real."], "caution": "Some of these results are doubtful; see the notes after them.", "values": {"magnetic_order": "ferromagnetic", "kind_of_order_is_decided_in_this_method": true, "net_moment_μB_per_formula_unit": 4.06, "magnetisation_T": 0.85, "site_moments_μB": {"Mn": 3.9, "Pt": 0.14, "Ga": -0.04}, "spin_polarisation_at_fermi_level_percent": -15, "with_spin_orbit": {"sizes_of_spin_moments_μB": {"Mn": 3.9}, "net_spin_moment_μB_per_formula_unit": 4.07}, "without_it_on_the_same_k_points": {"sizes_of_spin_moments_μB": {"Mn": 3.91}, "net_spin_moment_μB_per_formula_unit": 4.09}, "list_of_orders": [{"order": "parallel spins", "energy_meV_per_magnetic_atom": 0}, {"order": "spins opposed in 1/4 of the Mn–Mn pairs at 4.29 Å and half at 6.07 Å", "energy_meV_per_magnetic_atom": 38}, {"order": "spins opposed in half of the Mn–Mn pairs at 4.29 Å and all at 6.07 Å", "energy_meV_per_magnetic_atom": 59}, {"order": "spins opposed in 2/3 of the Mn–Mn pairs at 4.29 Å and 1/3 at 6.07 Å", "energy_meV_per_magnetic_atom": 70}]}, "structure": {"cell": {"a": 6.071}, "sites": [["Mn", "4a", 0, 0, 0], ["Pt", "4c", 0.25, 0.25, 0.25], ["Cu", "4d", 0.75, 0.75, 0.75], ["Ga", "4b", 0.5, 0.5, 0.5]], "relaxed_in": "r²SCAN", "starting_structure": "a calculated one from the Open Quantum Materials Database"}, "ground_state": {"method": "r²SCAN", "program": "dft", "energy_above_hull_meV_per_atom": 54}, "notes_on_the_results": {"notes": ["By their coarse meshes of k-points, the list's energies can be several meV off.", "The polarisation is averaged over about 0.1 eV, and is negative since it favours the minority spin.", "This is the lowest state found from five collinear starts. The list's distances and energies, per Mn, are from rougher runs with fewer k-points, on the structure relaxed from parallel spins. With the two compared states relaxed and with the full k-points, the best other state of short period (spins opposed in half of the pairs at 4.29 Å and all at 6.07 Å) lies 47 meV per Mn higher. An order that turns over less often, as with two layers up and two down, or unevenly, as with one spin in four, lies closer to parallel spins, at +38 meV per Mn in the rougher runs, but isn't counted as the best other state. The list leaves out further states, from +80 up."]}}